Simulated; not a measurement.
{"formula": "Y3SBr7", "space_group": "P3m1", "property": "orbital make-up of the electronic states", "method": {"name": "r²SCAN+rVV10, with Löwdin's projections of the states", "program": "our DFT code", "known_error": "In our tests on 61 crystals, our DFT code and VASP agreed within 0.05 eV on a centre and 1 point on a share nine times in ten, but another choice of orbitals often changes a share by 10 to 60% of itself, and typically moves a centre by 0.1 eV, or by 0.3 for an early metal's d and 0.7 for a metal's p."}, "notes": ["Our DFT code projects the states on free atoms' orbitals, made orthogonal by Löwdin's method, and our own script averages over energy, so counts and shares are approximate.", "A shell's centre is the mean energy of the middle 80% of its filled states, over all its element's atoms, and its marks are the means around their 10% and 90% points. Its count includes its share of the bonds, so a formally empty shell has one too.", "Energies are from the valence-band top, and states are counted down to −17 eV. A shell may have gaps between its marks, so its centre is a mean and needn't be a level. Weight in a distant band can pull a mark far out, and the centre too.", "The shares of the highest filled and the lowest empty state are means over any states that are degenerate with them. Those within 0.3 eV can differ, since a flatter band nearby can outweigh that state.", "The rest of the states lies in shells that aren't named, such as most elements' outer s, or in no orbital, as between the atoms. Most metals' empty p shells aren't projected on, so their neighbours' counts and shares take in part of that weight.", "The d shell of Y is wide enough to take in part of the neighbours' states, so its weight in the filled states can be too high.", "These states are calculated without spin–orbit coupling, which would split Br 4p.", "The remaining notes are on the crystal's structure and ground state.", "The gap of a halide in r²SCAN+rVV10 is typically 25 to 35% too narrow, by our tests."], "structure": {"cell": {"a": 8.108, "c": 6.252}, "sites": [["Y", "3d", 0.1597, 0.8403, 0], ["S", "1a", 0, 0, 0.2177], ["Br", "1b", "1/3", "2/3", 0.7376], ["Br", "3d", 0.4968, 0.5032, 0.2393], ["Br", "3d", 0.8355, 0.1645, 0.7381]], "relaxed_in": "r²SCAN+rVV10", "starting_structure": "a calculated one, made by putting other elements into a structure from the Materials Project or the Crystallography Open Database and relaxing it with the learned potential PET-OMat"}, "values": {"filled_shells": {"Y 4d": {"electrons_per_atom": 1.7, "centre_eV": null, "lower_mark_eV": null, "upper_mark_eV": -0.7}, "S 3p": {"electrons_per_atom": 4.7, "centre_eV": -0.81, "lower_mark_eV": -2.1, "upper_mark_eV": -0.2}, "Br 4p": {"electrons_per_atom": 5.4, "centre_eV": -1.54, "lower_mark_eV": -2.7, "upper_mark_eV": -0.4}}, "shares_within_0.3_eV_of_the_valence_band_top_percent": {"Br 4p": 64, "S 3p": 29, "Y 4d": 5, "the rest": 2}, "shares_within_0.3_eV_of_the_conduction_band_bottom_percent": {"Y 4d": 86, "Br 4p": 6, "S 3p": 2, "the rest": 6}, "shares_of_the_highest_filled_state_percent": {"Br 4p": 66, "S 3p": 28, "Y 4d": 4, "the rest": 2}, "shares_of_the_lowest_empty_state_percent": {"Y 4d": 88, "Br 4p": 5, "S 3p": 1, "the rest": 5}}, "ground_state": {"method": "r²SCAN+rVV10", "program": "our DFT code", "energy_above_hull_meV_per_atom": 28, "magnetic_order": "none"}, "notes_on_the_results": {"notes": ["Part of Y 4d lies far down, among the s bands, which pull its lower mark down to −12.1 eV, and can pull its centre too, which comes out at −2.71 eV, so neither is given as a value."]}, "run_times": {"this_property": ["Our DFT code, r²SCAN+rVV10 single point with density of states (11 atoms, 4×4×4 k-mesh, 576-point k-mesh for the density of states): 38 s on 16 vCPUs (Intel Xeon)."]}}